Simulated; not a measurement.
{"material": "amorphous Hf₅₃Ta₂₆Si₁₂Ti₉ oxide", "family": "amorphous high-κ oxides", "design": {"base": "Hf", "second": "Si", "second_percent": 12, "third": "Ta", "third_percent": 26, "fourth": "Ti", "fourth_percent": 9, "nitrogen": 0}, "nominal_atomic_percent": {"Hf": 16.93, "O": 68.05, "Si": 3.83, "Ta": 8.31, "Ti": 2.88}, "method": "The learned potential PET-MAD-S 1.6 cooled 6 melts of about 100 atoms (starting temperature 4300 to 4500 K) at 95 to 99 K/ps, with its pressure corrected to DFT's, to 45% of their starting temperature, and then to 300 K in a few ps. r²SCAN+rVV10 then relaxed each glass's atoms and volume at 0 K. Springs kept the hot anions from pairing. So fast a quench leaves more disorder than a real glass has, and the composition may really crystallise or unmix. VASP then calculated the cells in r²SCAN+rVV10 at one k-point, without spin. A cell counts as relaxed if no force is over 0.15 eV/Å. A learned potential proposes how the ions follow a strain or a field, and directions in which it slides are pinned. That can leave one cell's modulus a fifth too high. The moduli are Voigt's averages, an upper bound. Neighbours are counted within 1.32 times the cation's usual distance to its three nearest anions, and their means are over the cations. The mean bond length averages each kind of bond's median. The formation energy is from the elements' crystals and molecules, whose runs had their own cutoff and k-meshes, with no correction. The electrons' responses are plain r²SCAN's. The spectrum is of independent electrons on a finer mesh, with the empty bands raised by HSE06's shift. Tauc's line is fitted where α is 30,000 to 200,000 per cm, and no gap is given where it ends well below the cells' lowest transitions. The index is at 633 nm, from ε∞ in a finite field, with that spectrum's dispersion.", "check_against_measurements": {"summary": "Against measurements on dense films and bulk glasses of oxides and oxynitrides, this method's mean error, and its root-mean-square error in a change, were: density 1% low and 5% (45 cases); Young's modulus 18% low and 21% (29 cases); index 1% high and 3% (34 cases); dielectric constant κ 3% low and 37% (76 cases); Tauc gap 13% low and 23% (31 cases, and 1 with no value). Over amorphous materials of all sorts, they were 1% high and 2% for 50 bond lengths, and 1% high and 13% for 53 coordination numbers. No formation energy or thermal conductivity was compared.", "properties": {"density": {"bar": "met", "least_change_taken_as_resolved": "12%"}, "Young's modulus": {"bar": "missed, with an error in a change of 21% (23% among films), against a bar of 11% and 64% for predicting no change", "least_change_taken_as_resolved": "26%"}, "refractive index": {"bar": "missed, with an error in a change of 4.1% among films, against a bar of 3.5% and 19% for predicting no change", "least_change_taken_as_resolved": "7%"}, "dielectric constant κ": {"bar": "missed, with an error in a change of 37% (45% among films), against a bar of 15% and 90% for predicting no change", "least_change_taken_as_resolved": "57%"}, "Tauc gap": {"bar": "missed, with an error in a change of 23%, against a bar of 9% and 39% for predicting no change", "least_change_taken_as_resolved": "26%"}, "mean bond length": {"bar": "missed, with an error in a change of 2.7% among films, against a bar of 2% and 22% for predicting no change", "least_change_taken_as_resolved": "4%"}, "mean coordination number": {"bar": "missed, with an error in a change of 13% (15% among films), against a bar of 10% and 69% for predicting no change", "least_change_taken_as_resolved": "17%"}}}, "density_g_per_cm3": {"mean": 7.611, "standard_error": 0.1, "cells": 6}, "youngs_modulus_gpa": {"mean": 116.487, "standard_error": 3.189, "cells": 6}, "refractive_index": {"mean": 2.052, "standard_error": 0.012, "cells": 4}, "static_dielectric_constant": {"mean": 16.402, "standard_error": 0.821, "cells": 4}, "tauc_gap_ev": {"mean": 4.611, "standard_error": 0.15, "cells": 4}, "mean_coordination": {"mean": 5.849, "standard_error": 0.085, "cells": 6}, "mean_bond_length_angstrom": {"mean": 2.014, "standard_error": 0.005, "cells": 6}, "formation_energy_ev_per_atom": {"mean": -3.384, "standard_error": 0.004, "cells": 6}, "reuss_lower_bound_on_youngs_modulus_gpa": 95.37, "neighbours": {"Hf": {"O": {"number": 6.373, "median_distance_angstrom": 2.109}}, "O": {"Hf": {"number": 1.589, "median_distance_angstrom": 2.109}, "Si": {"number": 0.23, "median_distance_angstrom": 1.632}, "Ta": {"number": 0.714, "median_distance_angstrom": 1.962}, "Ti": {"number": 0.213, "median_distance_angstrom": 1.886}}, "Si": {"O": {"number": 4.087, "median_distance_angstrom": 1.632}}, "Ta": {"O": {"number": 5.84, "median_distance_angstrom": 1.962}}, "Ti": {"O": {"number": 5.118, "median_distance_angstrom": 1.886}}}, "spectrum": {"note": "Near and below the gap it includes the defect states that so fast a quench leaves.", "photon_energy_ev": [3.6, 4.1, 4.6, 5.1, 5.6, 6.1, 6.6, 7.1, 7.6], "epsilon_2": [0.0, 0.0, 0.02, 0.296, 0.964, 1.927, 2.857, 3.679, 4.411]}, "notes_on_the_results": {"remarks": ["HSE06's highest filled and lowest empty levels at Γ, which may be a defect's, lie 4.44, 4.82, 4.77, 4.46 eV apart in the cells. It puts the six levels on each side of the gap 1.20 eV further apart, on average, than r²SCAN does.", "Tauc's line is fitted to the cells' mean r²SCAN spectrum of independent electrons, raised by that much, where α is 30,000 to 200,000 cm⁻¹. α first reaches 10,000 cm⁻¹ at 4.90 eV and 100,000 cm⁻¹ at 5.60 eV.", "The cells' own indices are 2.071, 2.023, 2.040, 2.074, and those cells' mean density is 7.655 g/cm³."]}, "run_times": ["melt and quench on the learned potential PET-MAD-S 1.6 (with VASP's single points, to correct its pressure), 6 runs (100 to 101 atoms): 7,405 to 10,725 s each on 4 vCPUs (AMD EPYC).", "r²SCAN+rVV10 relaxation in VASP, 6 runs (100 to 101 atoms): 395 to 1,835 s each on 16 vCPUs (AMD EPYC).", "r²SCAN response to a field in VASP, 4 runs (100 atoms): 1,629 to 2,803 s each on 16 vCPUs (AMD EPYC).", "r²SCAN+rVV10 force constants in VASP, 4 runs (100 atoms): 763 to 1,117 s each on 16 vCPUs (AMD EPYC).", "r²SCAN+rVV10 elastic constants in VASP, 6 runs (100 to 101 atoms): 1,047 to 2,246 s each on 16 vCPUs (AMD EPYC).", "HSE06 levels in VASP, 4 runs (100 atoms): 137 to 278 s each on 16 vCPUs (AMD EPYC, Intel Xeon).", "r²SCAN optical spectrum in VASP, 4 runs (100 atoms): 725 to 1,131 s each on 16 vCPUs (AMD EPYC)."]}